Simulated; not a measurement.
{"formula": "Ba3SiO", "space_group": "Pnma", "property": "surface energy and band edges", "of": {"face": "(1 0 0)", "termination": "2 Ba, with Si at 1.41 Å beneath it as cut"}, "method": {"name": "r²SCAN+rVV10 on a slab, with HSE06 for the band edges that are marked so", "program": "dft", "known_error": "In our tests on ten faces, ionisation energies were on average 0.4 eV off in HSE06 and 0.8 in r²SCAN, and up to 1.1 and 1.7 too low (MgO), and seven faces' affinities 0.3 and 0.4 eV off on average, and up to 0.9 and 1.2; the surface energy is untested."}, "notes": ["The band edges are the crystal's own, and leave out the face's states in the gap.", "The cut breaks 7.5 Ba–Si (3.50 to 3.62 Å) and 5.0 Ba–O (2.72 Å) bonds per nm², for the two new faces together.", "The slab is bare and stoichiometric. A learned potential (PET-OMat) chose its cut and starting positions, from which r²SCAN+rVV10 relaxed it, with its middle held. A reconstruction may have been missed."], "caution": "Some of these results are doubtful; see the notes after them.", "values": {"surface_energy_J_per_m2": 0.59, "ionisation_energy_eV": 1.77, "electron_affinity_eV": 1.36, "ionisation_energy_hse06_eV": 1.65, "electron_affinity_hse06_eV": 1.05, "gap_at_face_eV": 0.21, "empty_surface_states_below_conduction_bottom_eV": 0.21, "tensile_surface_stress_averaged_over_directions_N_per_m": 0.7, "outer_atoms_move_out_from_slab_middle_A": {"Ba": -0.27}}, "structure": {"cell": {"a": 7.574, "b": 10.689, "c": 7.505}, "sites": [["Ba", "4c", 0.0147, 0.25, 0.0726], ["Ba", "8d", 0.2161, 0.0378, 0.7153], ["Si", "4c", 0.4698, 0.25, 0.9904], ["O", "4a", 0, 0, 0]], "relaxed_in": "r²SCAN+rVV10", "starting_structure": "a calculated one from the Materials Project", "slab": {"atoms": 60, "thickness_A": 22.7, "surface_cell": {"a": 7.5, "b": 10.69, "gamma": 90.0}}}, "ground_state": {"method": "r²SCAN+rVV10", "program": "dft", "energy_above_hull_meV_per_atom": 0, "magnetic_order": "none"}, "notes_on_the_results": {"notes": ["The ionisation energy lies outside the usual range, so it may be wrong.", "The remaining notes are on the crystal's structure and ground state.", "In r²SCAN+rVV10, a gap as narrow as this crystal's is often half the real one, or less."]}, "run_times": {"this_property": ["The learned potential PET-OMat, first guess at the structure, which DFT may not use (20 atoms): 7 s on 4 vCPUs (Intel Xeon).", "The learned potential PET-OMat, screening and relaxations of candidate slabs, 3 runs (at most 128 atoms): from 52 s (1 face) to 7.8 min (12 faces) on 16 vCPUs (AMD EPYC), summing to 9.8 min.", "r²SCAN+rVV10 relaxation in a fixed cell, 7 runs (cell with vacuum): from 38 s (40 atoms, 9 k-points, 6 steps) to 4.2 min (80 atoms, 15 k-points, 5 steps) on 16 vCPUs (AMD EPYC), summing to 11 min.", "r²SCAN+rVV10 single point, 19 runs: from 7 s (20 atoms, 60 k-points) to 6.6 min (80 atoms, 32 k-points, cell with vacuum) on 16 vCPUs (AMD EPYC), summing to 24 min.", "r²SCAN+rVV10 single point with band energies, 3 runs (cell with vacuum): from 1.9 min (60 atoms, 12 k-points, bands at 14 k-points) to 8.7 min (80 atoms, 32 k-points, bands at 17 k-points) on 16 vCPUs (AMD EPYC), summing to 13 min.", "r²SCAN+rVV10 single point with band energies, 2 runs (20 atoms, bands at 1 k-point): 14 s (24 k-points) and 17 s (32 k-points) on 4 vCPUs (AMD EPYC).", "HSE06 single point with band energies (20 atoms, 24 k-points, bands at 1 k-point): 27 s on 32 vCPUs (AMD EPYC).", "HSE06 single point, 3 runs (40 atoms, 6 k-points, cell with vacuum): 24 to 42 min each on 16 vCPUs (AMD EPYC), summing to 1.7 h.", "Together these used 42 vCPU-hours.", "These runs were for 4 cuts of its faces together."]}}